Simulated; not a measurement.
{"formula": "Sc6Fe2Au", "space_group": "Immm", "property": "magnetic moments under pressure", "method": {"name": "r²SCAN, from cells of slightly less and more volume with the shape and atoms relaxed, at 0 K", "program": "dft", "known_error": "In our tests of r²SCAN on three strongly magnetic metals, the net moment's fall with pressure was within 12% of the measured one in two of them, but three times too small in YFe₂, and in 29 crystals whose d ln m/d ln V was 1 or more, another meta-GGA found no magnetic order in half, and typically differed by a factor of two in the rest."}, "notes": ["The values leave out spin–orbit coupling.", "The remaining notes are on the crystal's structure and ground state.", "r²SCAN puts the magnetic metals Cr, Fe and Co too low in energy beside many of their compounds, so one that has been made can seem unstable, most of all where that element is among its competing phases.", "r²SCAN can give a metal moments that are too large, or that the real one lacks, and can choose the wrong order."], "structure": {"cell": {"a": 8.755, "b": 8.873, "c": 9.26}, "sites": [["Sc", "8l", 0, 0.2062, 0.1798], ["Sc", "8m", 0.3006, 0, 0.2434], ["Sc", "8n", 0.3161, 0.2778, 0], ["Fe", "4e", 0.1287, 0, 0], ["Fe", "4i", 0, 0, 0.3831], ["Au", "2b", 0, 0.5, 0.5], ["Au", "2d", 0.5, 0, 0.5]], "relaxed_in": "r²SCAN", "starting_structure": "a calculated one from the Alexandria database"}, "values": {"log_moment_slope_with_log_volume": 1.24, "hydrostatic_bulk_modulus_GPa": 74.1}, "ground_state": {"method": "r²SCAN", "program": "dft", "energy_above_hull_meV_per_atom": 83, "magnetic_order": "antiferromagnetic"}, "notes_on_the_results": {"notes": ["With 2% less and more volume (steps of 0.02 in ln V), and the shape and atoms relaxed, in the same magnetic order, the pressure changes by +1.53 and −1.43 GPa, which is a bulk modulus of 74.1 GPa. Each 1% of volume changes a by 0.33%, b by 0.34% and c by 0.33%.", "The integral of the spin density's size, which is 0.84 μB per atom, changes by −2.53% when squeezed and by +2.43% when stretched, so d ln m/d ln V is 1.24."]}, "run_times": {"this_property": ["r²SCAN relaxation in a fixed cell, 8 runs (36 atoms, 128 k-points, spin-polarised): from 61 s to 4.2 min (both of those: 3 steps) on 16 vCPUs, summing to 23 min."]}}